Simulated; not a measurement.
{"formula": "Cs2RbLaBr6", "space_group": "P2_1/c", "property": "band gap", "method": {"name": "HSE06, without phonons or spin–orbit coupling, but for the values that name the coupling", "program": "dft"}, "notes": ["The change that spin–orbit coupling makes to the gap is from HSE06 made self-consistent with it.", "Coordinates of k are in the reciprocal axes of the conventional cell."], "structure": {"cell": {"a": 7.977, "b": 8.901, "c": 14.187, "beta": 122.86}, "sites": [["Cs", "4e", 0.2159, 0.0843, 0.7514], ["Rb", "2a", 0, 0, 0], ["La", "2d", 0.5, 0, 0.5], ["Br", "4e", 0.148, 0.1708, 0.4544], ["Br", "4e", 0.2816, 0.7137, 0.4456], ["Br", "4e", 0.3686, 0.0321, 0.2643]], "relaxed_in": "r²SCAN+rVV10", "starting_structure": "a calculated one from the Alexandria database"}, "values": {"band_gap_eV": 5.86, "gap_type": "indirect", "valence_top_at": "zone-boundary point k = (0, 0.5, 0.5)", "conduction_bottom_at": "Γ", "least_direct_gap_eV": 5.91, "least_direct_gap_at": "Γ", "band_gap_with_spin_orbit_eV": 5.73, "gap_type_with_spin_orbit": "direct", "valence_top_with_spin_orbit_at": "Γ", "least_direct_gap_with_spin_orbit_eV": 5.73}, "ground_state": {"method": "r²SCAN+rVV10", "program": "dft", "energy_above_hull_meV_per_atom": 38, "band_gap_eV": 4.69, "magnetic_order": "none"}, "notes_on_the_results": {"on_the_method": {"known_error": "In our tests on ten ionic halides to which it gave 4 to 6 eV, HSE06 was 1.1 to 2.6 eV narrower than the measured band gap."}}, "run_times": {"this_property": ["HSE06 single point with band energies, 2 runs (20 atoms): 21 s (6 k-points, bands at 8 k-points) and 27 s (8 k-points, bands at 6 k-points) on 32 vCPUs (Intel Xeon).", "r²SCAN+SOC single point with band energies (20 atoms, 8 k-points, with a search for the band edges over many further k-points): 25 s on 16 vCPUs (Intel Xeon).", "HSE06+SOC single point with band energies (20 atoms, 6 k-points, bands at 1 k-point): 90 s on 32 vCPUs (Intel Xeon).", "r²SCAN single point (20 atoms, 12 k-points): 17 s on 4 vCPUs (Intel Xeon).", "r²SCAN single point (20 atoms, 60 k-points): 16 s on 16 vCPUs (Intel Xeon).", "r²SCAN single point with band energies, 2 runs (20 atoms, 12 k-points): 22 s (bands at 42 k-points) and 42 s (bands at 57 k-points) on 16 vCPUs (Intel Xeon).", "Together these used 1.7 vCPU-hours."]}}